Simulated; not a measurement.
{"formula": "CaCrTi(PO4)3", "space_group": "R3c", "property": "band gap", "method": {"name": "HSE06, without phonons or spin–orbit coupling", "program": "dft", "known_error": "In our tests on 44 magnetic insulators of 3d metals, HSE06 missed the measured gap, mostly an edge of absorption, by 0.7 eV on average, and was usually too wide."}, "notes": ["HSE06's band edges were sought on its k-mesh, at points where the ground state's bands lie at or near their edges, and where its own levels pointed to a narrower gap. So a place that symmetry doesn't fix is usually taken from those bands, and is only rough.", "Excitations within a partly filled d shell can absorb light far below this gap.", "Coordinates of k are in the reciprocal axes of the conventional cell.", "The remaining notes are on the crystal's structure and ground state.", "r²SCAN+U can choose the wrong magnetic order, or give one to a crystal that really has none."], "values": {"band_gap_eV": 3.9, "gap_type": "indirect", "valence_top_at": "near k = (0.33, 0.07, 1.07)", "conduction_bottom_at": "Γ", "least_direct_gap_eV": 3.94, "least_direct_gap_at": "zone-boundary point k = (0, 0.5, 1)", "sizes_of_the_largest_moments_within_atomic_spheres_μB": {"Cr": 2.42}}, "structure": {"cell": {"a": 8.529, "c": 21.72}, "sites": [["Ca", "6a", 0, 0, 0.0003], ["Cr", "6a", 0, 0, 0.1437], ["Ti", "6a", 0, 0, 0.352], ["P", "18b", 0.0007, 0.2894, 0.2477], ["O", "18b", 0.017, 0.2014, 0.1898], ["O", "18b", 0.0289, 0.1894, 0.9145], ["O", "18b", 0.1523, 0.4719, 0.9733], ["O", "18b", 0.166, 0.4801, 0.2501]], "relaxed_in": "r²SCAN+U (U = 1 eV on Cr and 1.4 eV on Ti)", "starting_structure": "a calculated one from the Materials Project"}, "ground_state": {"method": "r²SCAN+U", "program": "dft", "energy_above_hull_meV_per_atom": 0, "band_gap_eV": 2.58, "magnetic_order": "antiferromagnetic"}, "run_times": {"this_property": ["HSE06 single point with band energies (36 atoms, 16 k-points, bands at 3 k-points, spin-polarised): 2.1 min on 16 vCPUs (AMD EPYC)."]}}